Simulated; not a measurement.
{"material": "amorphous Ho₀.₇Tb₀.₃O₁.₅ on GaN", "family": "amorphous insulators on GaN and silicon carbide", "design": {"channel": "GaN", "host": "Ho", "guest": "Tb", "share": 0.3, "nitrogen": 0}, "what": "one cell of amorphous Ho₀.₇Tb₀.₃O₁.₅", "formula": "Ho28Tb12O60", "method": "Quenched from the melt with the learned potential PET-MAD, which also gave the vibrations, and relaxed with its cell in r²SCAN (our DFT code). The gap with vibrations is from one snapshot, so its difference from the gap at rest is noisy. A gap is at Γ. It passes over one filled level for every 20 anions, and up to as many empty ones that are spread over fewer than ten atoms. The optical permittivity is from r²SCAN in VASP.", "check_against_measurements": {"summary": "Barriers for holes were compared with 18 photoemission values from three groups, mostly of simple oxides on GaN. A change of insulator within one group's values was 0.63 eV off, against 1.03 eV for predicting no change, but among the metal oxides alone it was hardly better than predicting no change. Barriers for electrons failed the same check (1.6 eV off, no better than no change), and oxynitrides, the interface's own dipole and the other properties are unchecked.", "properties": {"barrier for holes": {"bar": "missed, with an error in a change of 0.63 eV, where 0.5 was allowed and predicting no change gives 1.03", "least_change_taken_as_resolved": "0.65 eV"}}, "failed": {"barrier for electrons": "an error in a change of 1.63 eV, against a bar of 0.50 and 1.60 for predicting no change"}}, "known_limit": "Against 12 measured cases on GaN and SiC, ten of this method's conduction edges were within about 0.8 eV, as often high as low. MgO's was about 3 eV too low, and that of an oxide of Al and Ti 1.5 eV too high. So a change in the barrier for electrons between insulators was no better than predicting none. Where our DFT code holds a lanthanide's 4f shell in the core, it uses pslibrary's PAW files with an added f projector. That projector was set by agreement with VASP, so a repeat in VASP isn't wholly independent.", "caveats": ["The learned potential treated Ho as Y. DFT has Ho with its 4f shell in the core, so the edges leave out any 4f levels.", "The learned potential treated Tb as Y. DFT has Tb with its 4f shell in the core, so the edges leave out any 4f levels.", "By our own rule, a cell is partly crystallised if its cations' strongest Bragg peak is over half a perfect crystal's. Glassy ones have 0.15 to 0.4 of it, and some lie between.", "The hybrid's gaps of these glasses can miss those of real films by about 2 eV either way. Silica's is 9.9 eV against a measured 8.9 (Afanas'ev and Stesmans, 2000), and MgO's barriers on GaN are 2.3 eV for holes and 0.1 for electrons, against a measured 1.2 and 2.8 (Supardan and colleagues, 2019)."], "quench_ps": 13.8, "partly_crystallised": false, "density_g_cm3": 8.309, "optical_permittivity_zz": 3.824, "gap_ev": {"r2scan": 4.069, "hse06": 5.071, "dielectric_dependent_pbe0": 5.906, "dielectric_dependent_pbe0_with_vibrations": 5.689}, "cations": {"Ho": {"anions_around": 6.107, "median_bond_angstrom": 2.265}, "Tb": {"anions_around": 6.083, "median_bond_angstrom": 2.281}}, "largest_force_left_ev_angstrom": 0.05, "structure_from_learned_potential": {"lattice_angstrom": [[11.513, 0.0, 0.0], [0.0, 11.513, 0.0], [0.0, 0.0, 11.513]], "sites_fractional": [["O", 0.6175, 0.3413, 0.5306], ["Ho", 0.8512, 0.9838, 0.3017], ["Ho", 0.773, 0.3205, 0.659], ["Ho", 0.8172, 0.0208, 0.0242], ["O", 0.9961, 0.9283, 0.6979], ["O", 0.0539, 0.4473, 0.495], ["O", 0.2452, 0.5548, 0.2189], ["Ho", 0.9772, 0.5545, 0.6415], ["Ho", 0.3821, 0.8414, 0.8413], ["Tb", 0.1043, 0.2747, 0.4232], ["O", 0.7359, 0.9059, 0.1533], ["O", 0.2748, 0.3392, 0.3954], ["Ho", 0.2954, 0.0594, 0.6407], ["Ho", 0.3688, 0.6915, 0.1293], ["O", 0.8577, 0.7054, 0.6633], ["O", 0.7367, 0.6524, 0.0973], ["O", 0.7303, 0.6908, 0.8574], ["O", 0.9068, 0.2058, 0.7349], ["Ho", 0.3914, 0.4709, 0.3136], ["O", 0.4649, 0.9202, 0.6827], ["Ho", 0.1476, 0.915, 0.3565], ["Ho", 0.667, 0.2433, 0.3882], ["O", 0.9419, 0.4054, 0.0228], ["O", 0.4325, 0.9923, 0.9453], ["O", 0.6296, 0.4285, 0.7556], ["Tb", 0.8768, 0.4399, 0.3857], ["O", 0.1344, 0.1415, 0.555], ["Tb", 0.6994, 0.5922, 0.6888], ["O", 0.6838, 0.0543, 0.3835], ["Ho", 0.1504, 0.5849, 0.4003], ["O", 0.1913, 0.0906, 0.2952], ["O", 0.2487, 0.8845, 0.5216], ["Ho", 0.5643, 0.1024, 0.8636], ["O", 0.0515, 0.3198, 0.2386], ["O", 0.2439, 0.835, 0.2028], ["O", 0.0566, 0.713, 0.5091], ["O", 0.5023, 0.3027, 0.3002], ["Ho", 0.2507, 0.5778, 0.8472], ["O", 0.7537, 0.3487, 0.255], ["O", 0.9945, 0.5625, 0.2856], ["O", 0.4818, 0.6682, 0.9521], ["Tb", 0.5955, 0.0035, 0.5687], ["Ho", 0.9493, 0.0933, 0.5923], ["O", 0.4613, 0.0769, 0.2222], ["Tb", 0.0067, 0.3155, 0.8611], ["O", 0.3888, 0.1759, 0.7529], ["Ho", 0.5768, 0.9371, 0.2657], ["O", 0.6924, 0.9423, 0.8959], ["O", 0.8114, 0.4927, 0.5589], ["Ho", 0.8744, 0.6992, 0.2227], ["O", 0.1695, 0.4254, 0.9454], ["O", 0.7058, 0.4308, 0.0145], ["Tb", 0.6477, 0.5034, 0.1828], ["O", 0.5723, 0.6626, 0.5792], ["O", 0.9001, 0.1156, 0.1842], ["O", 0.0961, 0.634, 0.7606], ["O", 0.5151, 0.6174, 0.2708], ["O", 0.1497, 0.999, 0.0357], ["O", 0.8652, 0.2488, 0.481], ["Ho", 0.0919, 0.1596, 0.1375], ["O", 0.3159, 0.7131, 0.7154], ["O", 0.6316, 0.1664, 0.6941], ["O", 0.4724, 0.4425, 0.1101], ["O", 0.9438, 0.8976, 0.9395], ["O", 0.9787, 0.9729, 0.4402], ["Ho", 0.8189, 0.2814, 0.0908], ["Ho", 0.4023, 0.7563, 0.5497], ["Ho", 0.086, 0.4822, 0.1242], ["Tb", 0.8925, 0.8213, 0.5217], ["O", 0.7582, 0.574, 0.3241], ["Ho", 0.6324, 0.784, 0.0074], ["Tb", 0.5329, 0.4677, 0.9198], ["O", 0.3776, 0.4373, 0.7999], ["Ho", 0.0911, 0.8138, 0.0629], ["O", 0.9954, 0.8541, 0.2302], ["Ho", 0.1434, 0.7988, 0.67], ["O", 0.5294, 0.8557, 0.43], ["O", 0.4988, 0.2752, 0.927], ["Ho", 0.6308, 0.6875, 0.4061], ["Tb", 0.4971, 0.2442, 0.1114], ["O", 0.7826, 0.8045, 0.3718], ["Ho", 0.493, 0.3105, 0.6685], ["O", 0.3316, 0.6057, 0.4498], ["O", 0.1505, 0.1963, 0.8228], ["O", 0.484, 0.8418, 0.1298], ["O", 0.2251, 0.9372, 0.7813], ["O", 0.4397, 0.1232, 0.5152], ["O", 0.7752, 0.9445, 0.617], ["Tb", 0.3016, 0.278, 0.8967], ["O", 0.2495, 0.7296, 0.9756], ["O", 0.8894, 0.4577, 0.783], ["O", 0.9871, 0.6469, 0.0602], ["Ho", 0.8449, 0.5581, 0.954], ["Ho", 0.073, 0.0308, 0.8606], ["Ho", 0.827, 0.8538, 0.7869], ["O", 0.3033, 0.1992, 0.0826], ["Tb", 0.3635, 0.175, 0.3562], ["O", 0.9589, 0.1653, 0.9762], ["O", 0.676, 0.1582, 0.0376], ["Tb", 0.3331, 0.9929, 0.1039]]}, "structure_after_r2scan": {"lattice_angstrom": [[11.385, 0.231, 0.022], [0.231, 11.254, -0.139], [0.022, -0.139, 11.681]], "sites_fractional": [["O", 0.6135, 0.3295, 0.5336], ["Ho", 0.8538, 0.9939, 0.304], ["Ho", 0.7677, 0.3202, 0.6549], ["Ho", 0.8237, 0.0201, 0.0284], ["O", 0.9996, 0.9298, 0.7007], ["O", 0.0474, 0.4427, 0.4912], ["O", 0.244, 0.5564, 0.2174], ["Ho", 0.9734, 0.5522, 0.638], ["Ho", 0.3869, 0.8322, 0.8312], ["Tb", 0.0958, 0.2631, 0.4161], ["O", 0.7436, 0.9104, 0.1551], ["O", 0.2634, 0.3468, 0.3861], ["Ho", 0.2903, 0.0601, 0.6512], ["Ho", 0.3719, 0.683, 0.126], ["O", 0.853, 0.7065, 0.6582], ["O", 0.7323, 0.6634, 0.0927], ["O", 0.732, 0.7008, 0.8567], ["O", 0.9038, 0.2083, 0.7337], ["Ho", 0.3909, 0.4746, 0.3132], ["O", 0.461, 0.9143, 0.6784], ["Ho", 0.1505, 0.916, 0.3556], ["Ho", 0.674, 0.2486, 0.3856], ["O", 0.9419, 0.4104, 0.0206], ["O", 0.4593, 0.9653, 0.9495], ["O", 0.6251, 0.4257, 0.7523], ["Tb", 0.8792, 0.4441, 0.377], ["O", 0.1354, 0.1407, 0.5553], ["Tb", 0.6962, 0.5948, 0.6933], ["O", 0.6787, 0.0588, 0.385], ["Ho", 0.1484, 0.5716, 0.3999], ["O", 0.1863, 0.0956, 0.2984], ["O", 0.2439, 0.8856, 0.5225], ["Ho", 0.569, 0.1011, 0.8669], ["O", 0.0398, 0.3253, 0.2338], ["O", 0.247, 0.835, 0.1999], ["O", 0.0562, 0.7032, 0.5138], ["O", 0.5007, 0.3024, 0.3059], ["Ho", 0.2438, 0.5757, 0.845], ["O", 0.7507, 0.3542, 0.2508], ["O", 0.9948, 0.5719, 0.2841], ["O", 0.486, 0.6709, 0.9483], ["Tb", 0.5928, 0.0055, 0.5703], ["Ho", 0.9549, 0.0915, 0.5953], ["O", 0.4626, 0.0725, 0.2262], ["Tb", 0.0046, 0.3167, 0.8582], ["O", 0.3977, 0.1617, 0.7665], ["Ho", 0.5843, 0.9293, 0.2719], ["O", 0.7041, 0.9505, 0.8969], ["O", 0.8047, 0.4925, 0.5538], ["Ho", 0.8692, 0.7103, 0.2171], ["O", 0.1668, 0.427, 0.9445], ["O", 0.7077, 0.4346, 0.0091], ["Tb", 0.6475, 0.5143, 0.1775], ["O", 0.5711, 0.6664, 0.5794], ["O", 0.906, 0.1175, 0.1836], ["O", 0.0913, 0.6335, 0.7564], ["O", 0.5136, 0.62, 0.2829], ["O", 0.155, 0.9964, 0.0342], ["O", 0.8681, 0.241, 0.4735], ["Ho", 0.0961, 0.1598, 0.1364], ["O", 0.316, 0.703, 0.7111], ["O", 0.6323, 0.1647, 0.7012], ["O", 0.4683, 0.4529, 0.1139], ["O", 0.9514, 0.8939, 0.9389], ["O", 0.9795, 0.9713, 0.4409], ["Ho", 0.8248, 0.2857, 0.0905], ["Ho", 0.3987, 0.7554, 0.5468], ["Ho", 0.0844, 0.4868, 0.1235], ["Tb", 0.8889, 0.8193, 0.5154], ["O", 0.7615, 0.5837, 0.3161], ["Ho", 0.6254, 0.7998, 0.0011], ["Tb", 0.5325, 0.4655, 0.918], ["O", 0.3736, 0.4289, 0.7995], ["Ho", 0.0941, 0.8134, 0.0666], ["O", 0.9972, 0.8585, 0.2325], ["Ho", 0.1441, 0.7938, 0.665], ["O", 0.5256, 0.8591, 0.4328], ["O", 0.4982, 0.2734, 0.936], ["Ho", 0.6315, 0.6877, 0.4114], ["Tb", 0.4991, 0.2428, 0.1185], ["O", 0.7727, 0.8156, 0.3673], ["Ho", 0.4885, 0.2994, 0.6696], ["O", 0.3269, 0.6059, 0.4489], ["O", 0.1541, 0.1879, 0.8128], ["O", 0.4894, 0.8317, 0.141], ["O", 0.2283, 0.9305, 0.7825], ["O", 0.4299, 0.1367, 0.5333], ["O", 0.7773, 0.9472, 0.6193], ["Tb", 0.3009, 0.274, 0.9006], ["O", 0.2494, 0.7212, 0.9774], ["O", 0.8828, 0.4641, 0.7795], ["O", 0.9847, 0.6507, 0.0615], ["Ho", 0.8423, 0.5654, 0.954], ["Ho", 0.0758, 0.0251, 0.8639], ["Ho", 0.8331, 0.8561, 0.7851], ["O", 0.3035, 0.1942, 0.0819], ["Tb", 0.3657, 0.1767, 0.3657], ["O", 0.9628, 0.1659, 0.9761], ["O", 0.6805, 0.1626, 0.0436], ["Tb", 0.3433, 0.9835, 0.1026]]}, "run_times": ["r²SCAN and HSE06 on the channel's crystal in our DFT code (4 atoms): 11 s on 16 vCPUs (Intel Xeon).", "melt, quench and vibrations of the glass with PET-MAD, 6 runs (100 atoms): 1,574 to 2,303 s each on 4 vCPUs (AMD EPYC).", "r²SCAN relaxation of the glass in our DFT code, 6 runs (100 atoms): 156 to 821 s each on 16 vCPUs (Intel Xeon).", "levels of the glass in our DFT code, once with HSE06 and twice with dielectric-dependent PBE0, 6 runs (100 atoms): 279 to 412 s each on 16 vCPUs (Intel Xeon).", "melt and quench of the insulator on the channel with PET-MAD, 10 runs (277 atoms): 1,018 to 1,668 s each on 16 vCPUs (AMD EPYC, Intel Xeon).", "r²SCAN relaxation of the stack in our DFT code, 10 runs (367 atoms): 506 to 713 s each on 16 vCPUs (Intel Xeon)."]}